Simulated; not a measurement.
{"material": "amorphous Y₀.₇B₀.₃O₁.₀₉N₀.₂₇ on 4H-SiC", "family": "amorphous insulators on GaN and silicon carbide", "design": {"channel": "4H-SiC", "host": "Y", "guest": "B", "share": 0.3, "nitrogen": 0.2}, "what": "one cell of amorphous Y₀.₇B₀.₃O₁.₀₉N₀.₂₇", "formula": "Y33B14N13O51", "method": "Quenched from the melt with the learned potential PET-MAD, which also gave the vibrations, and relaxed with its cell in r²SCAN (our DFT code). The gap with vibrations is from one snapshot, so its difference from the gap at rest is noisy. A gap is at Γ. It passes over one filled level for every 20 anions, and up to as many empty ones that are spread over fewer than ten atoms. The optical permittivity is from r²SCAN in VASP.", "check_against_measurements": {"summary": "Barriers for holes were compared with 18 photoemission values from three groups, mostly of simple oxides on GaN. A change of insulator within one group's values was 0.63 eV off, against 1.03 eV for predicting no change, but among the metal oxides alone it was hardly better than predicting no change. Barriers for electrons failed the same check (1.6 eV off, no better than no change), and oxynitrides, the interface's own dipole and the other properties are unchecked.", "properties": {"barrier for holes": {"bar": "missed, with an error in a change of 0.63 eV, where 0.5 was allowed and predicting no change gives 1.03", "least_change_taken_as_resolved": "0.65 eV"}}, "failed": {"barrier for electrons": "an error in a change of 1.63 eV, against a bar of 0.50 and 1.60 for predicting no change"}}, "known_limit": "Against 12 measured cases on GaN and SiC, ten of this method's conduction edges were within about 0.8 eV, as often high as low. MgO's was about 3 eV too low, and that of an oxide of Al and Ti 1.5 eV too high. So a change in the barrier for electrons between insulators was no better than predicting none.", "caveats": ["By our own rule, a cell is partly crystallised if its cations' strongest Bragg peak is over half a perfect crystal's. Glassy ones have 0.15 to 0.4 of it, and some lie between.", "The hybrid's gaps of these glasses can miss those of real films by about 2 eV either way. Silica's is 9.9 eV against a measured 8.9 (Afanas'ev and Stesmans, 2000), and MgO's barriers on GaN are 2.3 eV for holes and 0.1 for electrons, against a measured 1.2 and 2.8 (Supardan and colleagues, 2019)."], "quench_ps": 14.1, "partly_crystallised": false, "density_g_cm3": 4.396, "optical_permittivity_zz": 3.737, "gap_ev": {"r2scan": 3.642, "hse06": 4.465, "dielectric_dependent_pbe0": 5.335, "dielectric_dependent_pbe0_with_vibrations": 5.144}, "cations": {"B": {"anions_around": 2.786, "median_bond_angstrom": 1.395}, "Y": {"anions_around": 6.333, "median_bond_angstrom": 2.325}}, "largest_force_left_ev_angstrom": 0.033, "structure_from_learned_potential": {"lattice_angstrom": [[11.586, 0.0, 0.0], [0.0, 11.586, 0.0], [0.0, 0.0, 11.586]], "sites_fractional": [["Y", 0.8368, 0.1596, 0.3692], ["O", 0.646, 0.1257, 0.3371], ["O", 0.9352, 0.7552, 0.2938], ["Y", 0.9231, 0.0887, 0.0447], ["B", 0.3872, 0.3473, 0.5251], ["Y", 0.2874, 0.6239, 0.0582], ["O", 0.6902, 0.0617, 0.7475], ["Y", 0.6553, 0.7355, 0.9142], ["Y", 0.5356, 0.7052, 0.2581], ["O", 0.8142, 0.8159, 0.8236], ["B", 0.3726, 0.1211, 0.2191], ["O", 0.5814, 0.8962, 0.224], ["Y", 0.0849, 0.6055, 0.3249], ["B", 0.9531, 0.1941, 0.8006], ["Y", 0.9623, 0.4816, 0.8534], ["B", 0.6482, 0.9743, 0.9843], ["O", 0.9411, 0.4857, 0.257], ["Y", 0.6419, 0.4451, 0.0331], ["Y", 0.2711, 0.812, 0.387], ["O", 0.6213, 0.8962, 0.5663], ["O", 0.0699, 0.4314, 0.9997], ["O", 0.9775, 0.6936, 0.8087], ["N", 0.7409, 0.6783, 0.2741], ["Y", 0.5251, 0.9809, 0.7341], ["O", 0.1252, 0.6531, 0.1439], ["O", 0.8171, 0.3995, 0.983], ["B", 0.3135, 0.5592, 0.4823], ["O", 0.6336, 0.307, 0.7371], ["O", 0.0665, 0.2046, 0.1057], ["N", 0.9223, 0.3, 0.7689], ["O", 0.3385, 0.6107, 0.5861], ["O", 0.158, 0.803, 0.6839], ["N", 0.5309, 0.6592, 0.7733], ["Y", 0.7403, 0.2053, 0.8482], ["Y", 0.2176, 0.3194, 0.0455], ["Y", 0.7831, 0.9774, 0.6001], ["O", 0.9484, 0.8808, 0.6086], ["Y", 0.6996, 0.4775, 0.3671], ["N", 0.3448, 0.5797, 0.8684], ["O", 0.1396, 0.881, 0.2706], ["B", 0.8606, 0.7074, 0.8229], ["O", 0.2828, 0.8285, 0.9489], ["O", 0.6879, 0.6378, 0.5614], ["N", 0.041, 0.1018, 0.3901], ["Y", 0.0157, 0.7992, 0.1238], ["Y", 0.2626, 0.4527, 0.7347], ["Y", 0.4202, 0.4045, 0.2882], ["O", 0.7927, 0.61, 0.8434], ["Y", 0.1495, 0.0664, 0.2244], ["O", 0.6064, 0.3709, 0.2087], ["B", 0.7393, 0.6826, 0.1446], ["O", 0.8314, 0.2077, 0.1692], ["O", 0.3237, 0.4546, 0.1317], ["B", 0.8008, 0.6061, 0.5455], ["N", 0.9429, 0.0884, 0.8443], ["O", 0.382, 0.7502, 0.1597], ["Y", 0.0268, 0.6629, 0.6145], ["O", 0.1061, 0.734, 0.4598], ["O", 0.0866, 0.8961, 0.9689], ["N", 0.871, 0.6374, 0.4509], ["O", 0.3512, 0.0254, 0.2899], ["N", 0.3832, 0.3193, 0.6435], ["O", 0.5343, 0.4759, 0.874], ["B", 0.1835, 0.9132, 0.6358], ["N", 0.0826, 0.4932, 0.6932], ["O", 0.8193, 0.7565, 0.0881], ["O", 0.3215, 0.4385, 0.4703], ["Y", 0.0046, 0.8967, 0.4216], ["O", 0.4603, 0.1132, 0.1409], ["Y", 0.9382, 0.3594, 0.1192], ["Y", 0.662, 0.4971, 0.7017], ["Y", 0.6049, 0.2356, 0.5588], ["Y", 0.427, 0.9216, 0.0921], ["N", 0.8638, 0.3507, 0.4045], ["O", 0.0516, 0.4468, 0.4246], ["B", 0.9501, 0.4236, 0.3626], ["Y", 0.9706, 0.3684, 0.5859], ["O", 0.5214, 0.5446, 0.3484], ["B", 0.4666, 0.5741, 0.8401], ["O", 0.6022, 0.2591, 0.9739], ["B", 0.0862, 0.1604, 0.4753], ["O", 0.4466, 0.2874, 0.4406], ["O", 0.822, 0.9571, 0.3982], ["O", 0.125, 0.2202, 0.5598], ["B", 0.2046, 0.9096, 0.9894], ["Y", 0.3181, 0.7471, 0.7757], ["O", 0.4076, 0.8548, 0.666], ["Y", 0.3069, 0.1292, 0.6346], ["O", 0.8505, 0.5331, 0.63], ["N", 0.7305, 0.0332, 0.0387], ["Y", 0.6376, 0.1839, 0.1538], ["O", 0.243, 0.9943, 0.0612], ["O", 0.4584, 0.8032, 0.4097], ["O", 0.9496, 0.9714, 0.1778], ["O", 0.2842, 0.3234, 0.8772], ["Y", 0.7692, 0.902, 0.224], ["O", 0.2946, 0.2106, 0.2146], ["O", 0.7814, 0.157, 0.5469], ["O", 0.6438, 0.4148, 0.5304], ["Y", 0.4625, 0.28, 0.8363], ["Y", 0.5313, 0.9851, 0.4063], ["B", 0.8445, 0.6907, 0.3427], ["O", 0.4744, 0.0816, 0.5616], ["O", 0.1691, 0.0017, 0.713], ["O", 0.4057, 0.109, 0.7909], ["Y", 0.0087, 0.9065, 0.7877], ["O", 0.2111, 0.9374, 0.5235], ["N", 0.6418, 0.6361, 0.0845], ["N", 0.5616, 0.9116, 0.9401], ["O", 0.2785, 0.612, 0.3815], ["Y", 0.5218, 0.7331, 0.5758]]}, "structure_after_r2scan": {"lattice_angstrom": [[11.682, -0.122, -0.076], [-0.122, 11.746, -0.142], [-0.076, -0.142, 11.244]], "sites_fractional": [["Y", 0.8384, 0.1581, 0.3753], ["O", 0.6449, 0.1294, 0.3447], ["O", 0.932, 0.7569, 0.2963], ["Y", 0.9179, 0.0852, 0.0465], ["B", 0.3853, 0.3468, 0.5245], ["Y", 0.2769, 0.6185, 0.0617], ["O", 0.6937, 0.055, 0.7609], ["Y", 0.6572, 0.7362, 0.9137], ["Y", 0.5313, 0.7048, 0.2562], ["O", 0.8177, 0.8186, 0.8255], ["B", 0.377, 0.1221, 0.2134], ["O", 0.5781, 0.8925, 0.2268], ["Y", 0.0694, 0.5992, 0.3264], ["B", 0.9617, 0.1983, 0.7988], ["Y", 0.9638, 0.4895, 0.8526], ["B", 0.6459, 0.9703, 0.9885], ["O", 0.9108, 0.4807, 0.254], ["Y", 0.6486, 0.445, 0.0306], ["Y", 0.2687, 0.8011, 0.3738], ["O", 0.622, 0.8958, 0.5655], ["O", 0.0751, 0.4332, 0.9989], ["O", 0.9807, 0.7011, 0.817], ["N", 0.737, 0.6812, 0.2804], ["Y", 0.5252, 0.9846, 0.7355], ["O", 0.1157, 0.6536, 0.1487], ["O", 0.8217, 0.4009, 0.9752], ["B", 0.3085, 0.557, 0.4833], ["O", 0.6355, 0.3061, 0.7283], ["O", 0.0659, 0.2027, 0.1055], ["N", 0.9353, 0.3034, 0.7679], ["O", 0.3357, 0.6118, 0.5892], ["O", 0.163, 0.8103, 0.6854], ["N", 0.5334, 0.6502, 0.7724], ["Y", 0.7479, 0.2134, 0.8355], ["Y", 0.2163, 0.3158, 0.0449], ["Y", 0.7848, 0.9761, 0.6073], ["O", 0.95, 0.8784, 0.6088], ["Y", 0.6983, 0.4823, 0.3617], ["N", 0.3482, 0.5777, 0.8731], ["O", 0.1386, 0.8861, 0.2647], ["B", 0.864, 0.7129, 0.8288], ["O", 0.2773, 0.8252, 0.9491], ["O", 0.6955, 0.6381, 0.5652], ["N", 0.043, 0.104, 0.394], ["Y", 0.0117, 0.7995, 0.1233], ["Y", 0.2623, 0.4486, 0.7382], ["Y", 0.42, 0.406, 0.2878], ["O", 0.7969, 0.6157, 0.8485], ["Y", 0.1537, 0.0688, 0.2228], ["O", 0.6059, 0.3733, 0.2087], ["B", 0.7351, 0.6825, 0.1475], ["O", 0.8323, 0.21, 0.1677], ["O", 0.3164, 0.4549, 0.1354], ["B", 0.8056, 0.6028, 0.55], ["N", 0.9457, 0.0933, 0.8401], ["O", 0.37, 0.7504, 0.1691], ["Y", 0.0282, 0.6734, 0.618], ["O", 0.1048, 0.7358, 0.4557], ["O", 0.0871, 0.8993, 0.9735], ["N", 0.8761, 0.6352, 0.4538], ["O", 0.3548, 0.0289, 0.2856], ["N", 0.3845, 0.3211, 0.6458], ["O", 0.5328, 0.4712, 0.8745], ["B", 0.1906, 0.9161, 0.6333], ["N", 0.0868, 0.5048, 0.69], ["O", 0.8135, 0.7556, 0.0886], ["O", 0.3229, 0.4382, 0.4709], ["Y", 0.0084, 0.9012, 0.4205], ["O", 0.4646, 0.1124, 0.135], ["Y", 0.9411, 0.3562, 0.1125], ["Y", 0.6584, 0.4952, 0.6989], ["Y", 0.6061, 0.2364, 0.5403], ["Y", 0.4242, 0.9194, 0.0928], ["N", 0.8517, 0.3481, 0.4124], ["O", 0.0464, 0.429, 0.4006], ["B", 0.9337, 0.4143, 0.3564], ["Y", 0.9779, 0.3747, 0.5835], ["O", 0.5191, 0.55, 0.3504], ["B", 0.4681, 0.5698, 0.8427], ["O", 0.6132, 0.2602, 0.9706], ["B", 0.0893, 0.1671, 0.4802], ["O", 0.4366, 0.2833, 0.4357], ["O", 0.8252, 0.96, 0.4023], ["O", 0.1309, 0.2308, 0.5651], ["B", 0.2055, 0.9094, 0.9897], ["Y", 0.3195, 0.7377, 0.7706], ["O", 0.4161, 0.8479, 0.6719], ["Y", 0.3105, 0.1319, 0.6304], ["O", 0.8507, 0.5273, 0.6329], ["N", 0.7279, 0.0256, 0.0513], ["Y", 0.6395, 0.1859, 0.1537], ["O", 0.2494, 0.9975, 0.0576], ["O", 0.4532, 0.801, 0.4116], ["O", 0.9465, 0.9704, 0.1809], ["O", 0.2877, 0.3206, 0.8765], ["Y", 0.7667, 0.9009, 0.2253], ["O", 0.3, 0.2096, 0.2079], ["O", 0.7809, 0.1541, 0.557], ["O", 0.6314, 0.4179, 0.5229], ["Y", 0.4664, 0.2803, 0.8354], ["Y", 0.5283, 0.98, 0.4065], ["B", 0.8434, 0.693, 0.3473], ["O", 0.4785, 0.0838, 0.5614], ["O", 0.1728, 0.0079, 0.7084], ["O", 0.406, 0.1108, 0.7909], ["Y", 0.0169, 0.9156, 0.7879], ["O", 0.2213, 0.9341, 0.5185], ["N", 0.6379, 0.6342, 0.0842], ["N", 0.5593, 0.907, 0.94], ["O", 0.2672, 0.6042, 0.3812], ["Y", 0.5268, 0.7301, 0.5757]]}, "run_times": ["r²SCAN and HSE06 on the channel's crystal in our DFT code (8 atoms): 8 s on 16 vCPUs (Intel Xeon).", "melt, quench and vibrations of the glass with PET-MAD, 6 runs (111 atoms): 1,964 to 2,758 s each on 4 vCPUs (AMD EPYC).", "r²SCAN relaxation of the glass in our DFT code, 6 runs (111 atoms): 169 to 713 s each on 16 vCPUs (Intel Xeon).", "levels of the glass in our DFT code, once with HSE06 and twice with dielectric-dependent PBE0, 6 runs (111 atoms): 288 to 372 s each on 16 vCPUs (Intel Xeon).", "melt and quench of the insulator on the channel with PET-MAD, 10 runs (283 atoms): 841 to 4,399 s each on 16 vCPUs (AMD EPYC, Intel Xeon).", "r²SCAN relaxation of the stack in our DFT code, 10 runs (379 atoms): 277 to 618 s each on 16 vCPUs (Intel Xeon)."]}